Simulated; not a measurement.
{"step": "Al(C2H5)Cl2* → Al(C2H5)Cl* + Cl*", "face": "Al₃Sc(111)", "about": "Part of a network of reactions for the thermal atomic layer deposition of Al3Sc on itself. The slab was cut from the crystal at rev-vdW-DF2's lattice (a = 4.094 Å), and is 7.3 Å thick, with its lowest 50% of atoms held and Al and Sc outermost. In rev-vdW-DF2 it had the lowest surface energy of 9 endings of 5 low-index faces that aren't polar, each in its smallest cell, at chemical potentials midway between those of the film's equilibria with its two neighbouring solids. In rev-vdW-DF2's tests of this slab with Cl, CO and an adatom, a finer k-mesh than the energies' moved an energy of adsorption by up to 0.03 eV (2.3%), a wider cell (where the site was the same) by 0.04 eV (2.8%), and more held layers by 0.11 eV (7.6%), where the percentages are of those energies' mean size.", "method": "Plane-wave PAW DFT in our DFT code. rev-vdW-DF2 made the structures and vibrations, from starts that learned potentials proposed, and r²SCAN+rVV10, optB88-vdW and RPBE are single points on those structures. optB88-vdW is close kin to rev-vdW-DF2, so their agreement shows little, and RPBE has no dispersion, so it binds large fragments too weakly. A star marks what is adsorbed. Each fragment is alone in its cell on a clean face, where a film that grows is crowded and rough. Energies are electronic, with no zero-point energy unless they say so. The slab is Al48Sc16, with its lowest 32 atoms held, in a cell of 1.16 nm² by 25 Å, with a dipole correction. Its k-mesh is 2×2 shifted for structures and 3×3 shifted for energies, which are extrapolated from a Gaussian smearing of 0.2 eV. Each energy had a search for lower electronic states. rev-vdW-DF2's also tested for a magnet, and the other methods have spin only where it found one. Wavenumbers are with the slab held still, so by the reduced mass the stretch of a bond to one of its atoms is too low, by up to about half where that atom is much the lighter. Reactants and products are each at their lowest found, and apart, from runs that aren't among those timed here. Free molecules and solids were relaxed in rev-vdW-DF2 too, in cells and meshes of their own, and each method has one cutoff for them and the slab. Atoms count as bonded within 1.22 times the sum of their covalent radii plus 0.1 Å, and hollows of different stacking aren't told apart.", "search": "The learned potential PET-MAD began 18 scans and 40 guesses with the bonds half made, and refined the lowest, which it also tried at 24 other places. Another learned potential climbed from 32 copies of the lowest tops. DFT tried 4 of the lowest paths, and a lower one may exist. Moves between sites and conformers are taken to be faster than the step. One calculator jumped between all these structures, which is the likely cause of any warning on its trajectory's energy.", "known_errors": ["Against 15 barriers of small molecules on Ru, Rh, Ir and NiAl, derived from measurements (three are those of functionals that match molecular beams, one of them RPBE), the mean absolute error was 0.41 eV (46% of the mean size) in rev-vdW-DF2, 0.50 (55%) in r²SCAN+rVV10, 0.35 (39%) in optB88-vdW and 0.16 (18%) in RPBE. On average rev-vdW-DF2 put the 7 from the gas 0.56 eV (77%) too low, the 5 splittings on the surface 0.29 eV (31%) too low and the 3 recombinations 0.28 eV (22%) too high. In rev-vdW-DF2, 29 differences between them of over 0.2 eV (0.87 on average) were 58% off, and 86% had the right sign. So rev-vdW-DF2 missed our pass mark (0.2 eV and 25%, with differences under 50% off and 85% right in sign). RPBE met it. Trends between faces are barely tested. No measured case had a halogen, a precursor or a large ligand, or was on Mo or a silicide.", "In all 26 whole reactions that were checked against tabulated enthalpies (of metal halides, carbonyls and RuO₄), all four methods put the way from the gaseous precursor to the film too far uphill, by a mean 1.6 to 1.9 eV a molecule (47% to 57% of the mean size). Their spread doesn't show this error, and how it's shared among the steps is unknown.", "A random 162 steps were searched again on PET-MAD alone, about three times as hard and from another seed. In rev-vdW-DF2 its top was over 0.1 eV lower (about 14% of a typical barrier) in 24, and that much higher in 11. Only 10 of the lower ones were converged saddles that lead to the products, and those were at most 0.5 eV lower.", "As a test of the program alone, VASP made r²SCAN+rVV10 single points on the same structures for 1099 steps of smaller fragments without spin. Its barriers differed from our DFT code's by a mean 0.004 eV (0.6% of their mean size), and by at most 0.03."], "outcome": "The top is a saddle that was converged on DFT's forces, with a negative curvature along its mode. DFT relaxations from its two sides gave the structures before and after it. Those could stop at 0.05 eV/Å, so either may be a shelf and no true minimum.", "top_above_the_reactants_eV": {"rev-vdW-DF2": 0.07, "r²SCAN+rVV10": 0.1, "optB88-vdW": 0.09, "RPBE": 0.08, "range": "0.03 eV, of values near zero (0.03 eV without RPBE)"}, "top_above_the_free_molecule_eV": {"rev-vdW-DF2": -1.74, "r²SCAN+rVV10": -1.77, "optB88-vdW": -1.77, "RPBE": -0.65, "range": "1.12 eV, 76% of their mean size (0.03 eV without RPBE)", "signs": "agree"}, "reaction_energy_eV": {"rev-vdW-DF2": -0.18, "r²SCAN+rVV10": -0.22, "optB88-vdW": -0.16, "RPBE": -0.26, "range": "0.10 eV, 49% of their mean size (0.06 eV without RPBE)", "signs": "agree"}, "rates": {"about": "By transition-state theory, at kT/h over the highest in free energy of the top and the two sides, with no tunnelling, diffusion or count of equivalent paths. Where two fragments meet, a constant is per site, and is to be multiplied by both coverages. The adsorbate's atoms vibrate harmonically on a rigid slab, with imaginary modes and those under 50 cm⁻¹ raised to that, which understates the entropy of what is loosely bound.", "°C": [200, 300, 400], "forward": {"rev-vdW-DF2_zero_point_change_to_the_top_eV": -0.01, "rev-vdW-DF2_prefactor_over_the_top_at_300_°C_per_s": "6.0e+12", "log10_rate_constant_per_s": {"rev-vdW-DF2": [12.0, 12.2, 12.3], "r²SCAN+rVV10": [11.8, 12.0, 12.1], "optB88-vdW": [11.9, 12.1, 12.2], "RPBE": [12.0, 12.1, 12.2], "range": [0.2, 0.2, 0.2], "range_without_RPBE": [0.2, 0.2, 0.2]}}, "backward": {"rev-vdW-DF2_zero_point_change_to_the_top_eV": -0.01, "rev-vdW-DF2_prefactor_over_the_top_at_300_°C_per_s": "3.5e+12", "log10_rate_constant_per_s": {"rev-vdW-DF2": [9.9, 10.4, 10.7], "r²SCAN+rVV10": [9.3, 9.9, 10.3], "optB88-vdW": [10.0, 10.5, 10.8], "RPBE": [9.0, 9.6, 10.0], "range": [1.0, 0.9, 0.8], "range_without_RPBE": [0.7, 0.6, 0.5]}}, "from_the_gas": {"about": "Of an ideal gas that is trapped at every collision, and then either leaves or takes this step, on 15 sites a nm².", "collisions_per_site_and_s_at_10_Pa": [7200.0, 6500.0, 6000.0], "log10_chance_per_collision": {"rev-vdW-DF2": [0.0, 0.0, 0.0], "r²SCAN+rVV10": [0.0, 0.0, 0.0], "optB88-vdW": [0.0, 0.0, 0.0], "RPBE": [0.0, -0.1, -0.3], "range": [0.0, 0.1, 0.3], "range_without_RPBE": [0.0, 0.0, 0.0]}}}, "in_rev-vdW-DF2": {"apart": {"Al(C2H5)Cl2*": "Al to 2 Al and 1 Sc; Cl to 1 Al and 1 Sc; Cl to 1 Sc", "Al(C2H5)Cl*": "Al to 2 Al and 1 Sc; Cl to 1 Sc", "Cl*": "Cl to 1 Al and 1 Sc"}, "along_the_path": {"before": {"eV_against_the_top_on_the_structures_mesh": -0.08, "parting_Al1–Cl10_Å": 2.4, "bonded": "Al to 2 Al and 1 Sc; Cl to 1 Sc; Cl to 1 Al and 1 Sc"}, "top": {"eV_against_the_top_on_the_structures_mesh": 0.0, "parting_Al1–Cl10_Å": 3.32, "bonded": "Al to 1 Al and 1 Sc; Cl to 1 Sc; Cl to 1 Al and 1 Sc"}, "after": {"eV_against_the_top_on_the_structures_mesh": -0.22, "parting_Al1–Cl10_Å": 4.46, "bonded": "Al to 2 Al and 1 Sc; Cl to 1 Sc; Cl to 1 Al and 1 Sc"}}, "at_the_top": {"bonds_to_the_slab_Å": {"Al1–Al(s)": [2.56], "Al1–Sc(s)": [2.97], "Cl9–Sc(s)": [2.73], "Cl10–Sc(s)": [2.54], "Cl10–Al(s)": [2.57]}, "own_bonds_Å": {"Al1–C2": 1.97, "C2–C5": 1.53, "Al1–Cl9": 2.22}, "bader_charge_e": -1.24, "bader_charges_e": {"Al1": 1.08, "C2": -0.66, "C5": 0.03, "Cl9": -0.84, "Cl10": -0.8}, "work_function_eV": {"clean": 4.43, "with_it": 4.37}, "d_band_centre_of_the_bonded_atoms_when_clean_eV": 1.95, "largest_move_of_a_slab_atom_Å": 0.21, "wavenumbers_cm-1": "41i 45 50 56 66 82 91 102 138 196 208 220 253 402 576 593 899 929 989 1155 1210 1353 1387 1438 1445 2894 2919 2949 2966 2980", "structure_Å": "Al1 0.00 0.00 2.17; C2 0.62 -0.98 3.76; H3 -0.25 -1.09 4.43; H4 1.33 -0.31 4.28; C5 1.27 -2.35 3.48; H6 1.62 -2.83 4.40; H7 0.57 -3.04 2.99; H8 2.15 -2.24 2.82; Cl9 -0.97 1.93 2.66; Cl10 -2.48 -2.19 1.93; Sc(s) -0.81 1.79 -0.06; Al(s) 0.66 -0.77 -0.19; Sc(s) -3.68 -3.21 -0.06; Al(s) -2.29 -0.63 -0.10"}}, "notes": ["No barrier was sought between the gas and its adsorbed state."], "run_times": ["a search for a fragment's poses with the learned potential PET-MAD (74 atoms): 742 s on 16 vCPUs (Intel Xeon).", "a search for a step's saddles with the learned potential PET-MAD (74 atoms): 627 s on 16 vCPUs (Intel Xeon).", "rev-vdW-DF2 search for a saddle and its ends in our DFT code, with the learned potential PET-MAD choosing the steps, 2 runs (74 atoms): 397 to 712 s each on 16 vCPUs (AMD EPYC, Intel Xeon).", "rev-vdW-DF2 relaxation of a slab in our DFT code (64 atoms): 17 s on 16 vCPUs (AMD EPYC).", "rev-vdW-DF2 single point on a slab in our DFT code, with a search for lower electronic states, 3 runs (64 to 74 atoms): 14 to 326 s each on 16 vCPUs (AMD EPYC, Intel Xeon).", "r²SCAN+rVV10 single point on a slab in our DFT code, with a search for lower electronic states, 2 runs (64 to 74 atoms): 59 to 80 s each on 16 vCPUs (AMD EPYC).", "optB88-vdW single point on a slab in our DFT code, with a search for lower electronic states, 2 runs (64 to 74 atoms): 23 to 50 s each on 16 vCPUs (AMD EPYC, Intel Xeon).", "RPBE single point on a slab in our DFT code, with a search for lower electronic states, 2 runs (64 to 74 atoms): 12 to 36 s each on 16 vCPUs (AMD EPYC, Intel Xeon).", "searches for saddles and their ends with a learned potential, and not DFT (74 atoms): 6 s on one shared H100.", "rev-vdW-DF2 force constants of an adsorbate by finite differences in our DFT code, 2 runs (74 atoms): 291 to 923 s each on 16 vCPUs (AMD EPYC, Intel Xeon)."]}